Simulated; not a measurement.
{"property": "migration barrier, by several methods", "host": "Ga2O3", "host_structure": "β-phase", "defect": "interstitial Sn", "charge": 4, "unpaired_electrons": 0, "definition": "The highest point of the lowest path that was found on which the guest can travel without end in at least one direction, counted from the defect's lowest form (a form is a relaxed local minimum), at a fixed charge and spin. As for diffusion in equilibrium, the path needn't pass through that form, though a guest that starts there has to get out of it first. The guest may take a host atom's site while that atom stays beside it (within 3.3 Å for the lowest form, unless the path has a lower one, and about 4.5 Å on the way, or 0.3 Å more in the larger cell). It leaves out the energy to form the defect, and any trapping at others. That path is r²SCAN's, for travel along [0 0 1]. A rough first look in r²SCAN tried the charges +4, +2 and 0. This one was taken as the lowest of those over part of the gap. It needn't be the stable one at a given Fermi level.", "in_every_method": "The structures are r²SCAN's, in fixed supercells on the host's r²SCAN lattice, and the other methods' values are at those. A method shares the doubts of those that it builds on. There is no zero-point, thermal or spin–orbit term, and the two functionals have no added dispersion term. The values are for supercells with no spin polarisation, and a state with opposite moments on two parts of the defect can be lower. A charged cell has a uniform background, and no correction, which would nearly cancel in a barrier.", "check_against_measurements": "The only measured barriers of interstitials in oxides were of H, Li and He in TiO₂, SnO₂ and In₂O₃. The methods agreed far better with each other than with those. The search can miss a lower form or path, which no later method would mend, and a measured barrier can include trapping or be along a harder direction.", "methods": [{"method": "r²SCAN", "program": "dft", "how": "Plane-wave PAW DFT, on the host's r²SCAN lattice, with the supercell fixed and all atoms free. Forms were relaxed from many starts and joined by climbing-image elastic bands, in r²SCAN at 420 eV, in 90 sites with one mean-value k-point. The search then went on from its low forms and hops in 240 sites with one mean-value k-point. In all it took 278 relaxations and 240 bands in r²SCAN. r²SCAN's barrier is from single points on the deciding structures, at 520 eV with 2×2×2 k-points. Those runs were made earlier, and aren't among the times below.", "known_error": "It missed 5 measured barriers in oxides by 0.42 eV on average (at worst 1.16 too low).", "doubts": ["Some of these results are doubtful; see the notes after them."], "barrier_eV": 1.11, "notes_on_the_results": {"doubts": ["r²SCAN's barrier changed by +0.36 eV from the smaller supercell to the larger, so it may not be converged in the cell's size.", "In r²SCAN a form with the displaced host atom further from the guest, or the host further rearranged, lies up to 0.5 eV below the lowest compact form. It isn't the zero here, so the barrier may be too low by that much, or the defect may break up before it travels."]}}, {"method": "HSE06", "program": "dft", "how": "r²SCAN's value, plus the change from r²SCAN to HSE06 in self-consistent single points, in 90 sites at 520 eV with one mean-value k-point.", "known_error": "It missed 5 measured barriers in oxides by 0.44 eV on average (at worst 1.17 too low).", "doubts": ["Some of these results are doubtful; see the notes after them."], "barrier_eV": 1.06, "notes_on_the_results": {"doubts": ["r²SCAN's value in the smaller cell, where this and the later corrections are taken, differs from the larger cell's by 0.36 eV."]}}, {"method": "RPA+ on r²SCAN's orbitals", "program": "dft", "how": "r²SCAN's value, plus the change from r²SCAN to exact exchange with random-phase correlation and a local short-range correction, evaluated once on r²SCAN's orbitals. That is for the whole cell of 90 sites at 500 eV, without the cores' correlation, at the one k-point (½, ½, 0).", "known_error": "It missed 5 measured barriers in oxides by 0.47 eV on average (at worst 1.16 too low). Another k-point moved its change by up to 0.24 eV in a test with a small gap, and by 0.03 or less in four others.", "barrier_eV": 1.12, "each_run_with_its_scf": ["24.4 minutes on 32 vCPUs, with 25 GiB", "23.7 minutes on 32 vCPUs, with 24 GiB"]}, {"method": "RPA+ on HSE06's orbitals", "program": "dft", "how": "HSE06's value, plus the change from HSE06 to exact exchange with random-phase correlation and a local short-range correction, evaluated once on HSE06's orbitals. That is for the whole cell of 90 sites at 500 eV, without the cores' correlation, at the one k-point (½, ½, 0).", "known_error": "It missed 5 measured barriers in oxides by 0.47 eV on average (at worst 1.16 too low). Other k-points moved its change by up to 0.05 eV in five hops in Si and Ge.", "barrier_eV": 1.12, "each_run_with_its_scf": ["27.0 minutes on 32 vCPUs, with 35 GiB", "28.5 minutes on 32 vCPUs, with 35 GiB"]}, {"method": "CCSD(T) embedded in RPA+", "program": "dft", "how": "The value in RPA+ on HSE06's orbitals, plus the change when coupled cluster with singles, doubles and perturbative triples replaces it for a region around the defect, in the same cell and at the same k-point. It keeps about 8 to 11 virtual natural orbitals for each occupied one, with an MP2 correction for more. The rest of the crystal stays in RPA+.", "known_error": "It missed 5 measured barriers in oxides by 0.46 eV on average (at worst 1.13 too low). A larger region or more virtual orbitals moved it by up to 0.03 eV in five simple closed-shell hops.", "why_null": "It wasn't run, since a region of whole shells, with all the nearest neighbours of the atoms that change, would have over about 48 occupied orbitals, the limit that was set for these machines' memory.", "barrier_eV": null}], "structures": {"about": "r²SCAN's places in the smaller cell, in Å, of the atoms near the change, at the minimum and then at the saddle, where like atoms are paired by nearness. The saddle needn't lie beside the minimum, so the arrows needn't show a single hop, and an atom's periodic image may be nearer to the guest than the place that is shown.", "unit_cell_ang": [[12.255, 0.0, 0.0], [0.0, 3.039, 0.0], [-1.386, 0.0, 5.64]], "supercell_ang": [[0.0, -9.117, 0.0], [7.513, -4.558, -5.64], [10.869, 0.0, 5.64]], "atoms": ["Sn 0.00 0.00 0.00 → 1.81 -1.54 1.34", "Ga 0.79 -0.99 -3.17 → 1.66 -1.53 -2.79", "Ga 2.28 -1.67 -0.99 → 0.00 0.06 -0.34", "O 1.03 -1.53 -4.80 → 1.11 -1.54 -4.54", "O 2.55 -2.90 -2.45 → 2.62 -3.07 -2.53", "O 2.35 -0.09 -2.50 → 2.65 0.01 -2.55", "O 0.30 -1.55 -1.45 → 0.24 -1.54 -1.55", "O 1.88 -3.05 0.22 → 1.92 -3.08 0.13", "O 4.17 -1.51 -0.83 → 4.67 -1.54 -0.87", "O -1.90 -0.05 -0.82 → -1.86 -0.04 -0.82", "O -0.36 1.59 1.14 → -0.30 1.47 0.94", "O 0.22 1.52 -1.49 → 0.23 1.52 -1.60", "O 2.00 -0.14 0.19 → 1.92 -0.01 0.12", "O 3.34 -1.55 2.41 → 3.56 -1.57 2.28", "O -1.03 -0.14 -3.32 → -1.33 -0.02 -3.33", "O -0.41 -1.62 1.12 → -0.23 -1.56 0.97", "O 1.14 -0.04 3.09 → 1.16 -0.29 2.92", "O 1.15 -3.07 3.17 → 1.12 -2.89 2.90", "Ga 0.18 -1.57 2.87 → -0.47 -1.74 2.79", "Ga 1.62 1.63 -2.80 → 1.59 1.48 -2.85", "O 1.11 1.45 -4.56 → 1.07 1.49 -4.59", "Ga -1.80 -1.63 -2.12 → -1.68 -1.54 -2.21", "O -1.22 -3.05 -3.30 → -1.32 -3.07 -3.33", "Ga 4.37 -1.52 1.00 → 4.84 -1.55 0.93", "Ga 4.48 -3.08 -2.29 → 4.51 -3.07 -2.24", "Ga -0.03 -3.17 0.00 → 0.01 -3.16 -0.34", "Ga -1.66 1.54 -2.18 → -1.68 1.53 -2.25", "Ga 0.07 3.06 -0.11 → 0.08 3.00 -0.20", "Ga 1.51 0.00 -5.89 → 1.49 -0.04 -5.67", "Ga 4.46 0.00 -2.25 → 4.54 0.01 -2.23", "Ga 1.55 -4.42 -2.79 → 1.60 -4.56 -2.85", "Ga 3.03 -0.01 3.51 → 3.09 0.03 3.64", "Ga 3.04 -3.10 3.48 → 3.11 -3.14 3.64", "Ga 0.23 1.51 2.88 → 0.27 1.31 2.63", "Ga -3.27 -0.03 0.52 → -3.14 -0.02 0.54", "Ga 1.46 -3.09 -5.80 → 1.48 -3.04 -5.68", "Ga -1.63 0.01 -5.11 → -1.80 0.00 -5.07"]}, "run_times": ["r²SCAN single point, in the DFT code, 2 runs (91 atoms): 7 to 9 s each on 16 vCPUs (AMD EPYC).", "HSE06 single point, in the DFT code, 2 runs (91 atoms): 41 to 44 s each on 16 vCPUs (AMD EPYC).", "RPA+ single point on r²SCAN's orbitals, in the DFT code, 2 runs (91 atoms): 1,421 to 1,465 s each on 32 vCPUs (AMD EPYC).", "RPA+ single point on HSE06's orbitals, in the DFT code, 2 runs (91 atoms): 1,620 to 1,712 s each on 32 vCPUs (AMD EPYC)."]}